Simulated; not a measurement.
{"formula": "KAcNb6Cl18", "space_group": "R3", "property": "relaxed structure and formation energy", "method": {"name": "r²SCAN+rVV10", "program": "dft", "known_error": "On compounds with a large volume per atom in our tests, it missed measured formation enthalpies by 0.06 eV per atom and volumes by 1.7% on average."}, "notes": ["A learned potential took the relaxation's first steps, and DFT finished it. No distortion of lower symmetry was looked for, except any that an order of spins or orbitals brings, so the crystal may be unstable against one.", "The values with spin–orbit coupling rest on a further run, with no atom moved. All the others leave it out.", "The hull is built from a list of measured and predicted phases of these elements, in the same method. Most of those were relaxed by a learned potential and then loosely by DFT, which in a few left the potential's cell as it was.", "In our tests the cohesive energies of 22 transition metals missed by 0.4 eV per atom on average, and a compound carries its elements' errors in proportion.", "A label such as Nb1 counts that element's sites, in the structure's order.", "The formation energy is relative to bcc K, fcc Ac, bcc Nb and Cl₂ molecules.", "Our list of phases has no other structure of this formula, so none was compared.", "Actinium has no stable isotope, so this crystal is radioactive.", "The gap of a halide in r²SCAN+rVV10 is typically 25 to 35% too narrow, by our tests."], "structure": {"cell": {"a": 9.34, "c": 25.932}, "sites": [["K", "3a", 0, 0, -0.0019], ["Ac", "3a", 0, 0, 0.275], ["Nb", "9b", 0.0291, 0.1927, 0.8224], ["Nb", "9b", 0.171, 0.6971, 0.3978], ["Cl", "9b", 0.0357, 0.2272, 0.6681], ["Cl", "9b", 0.0443, 0.2737, 0.2136], ["Cl", "9b", 0.0714, 0.247, 0.4434], ["Cl", "9b", 0.106, 0.7152, 0.0063], ["Cl", "9b", 0.1416, 0.7015, 0.5522], ["Cl", "9b", 0.1577, 0.7371, 0.7765]], "relaxed_in": "r²SCAN+rVV10", "before_relaxation": {"source": "a guess, made by putting other elements into another crystal's structure, and relaxing or resizing it with learned potentials", "space_group": "R3", "cell": {"a": 9.424, "c": 26.032}, "sites": [["K", "3a", 0, 0, 0], ["Ac", "3a", 0, 0, 0.2761], ["Nb", "9b", 0.031, 0.1916, 0.8223], ["Nb", "9b", 0.1731, 0.6977, 0.3979], ["Cl", "9b", 0.0356, 0.2261, 0.6681], ["Cl", "9b", 0.037, 0.2662, 0.2133], ["Cl", "9b", 0.0707, 0.2518, 0.4432], ["Cl", "9b", 0.1038, 0.7104, 0.0066], ["Cl", "9b", 0.1436, 0.7036, 0.552], ["Cl", "9b", 0.1515, 0.735, 0.7769]]}}, "values": {"formation_energy_eV_per_atom": -1.869, "energy_above_hull_meV_per_atom": 6, "cohesive_energy_eV_per_atom": 4.52, "band_gap_eV": 1.2, "gap_is_direct": true, "least_direct_gap_eV": 1.2, "density_g_per_cm3": 3.72, "volume_Å3_per_atom": 25.12, "magnetic_order": "none", "formation_energy_with_spin_orbit_eV_per_atom": -1.868, "band_gap_with_spin_orbit_eV": 1.18, "least_direct_gap_with_spin_orbit_eV": 1.18, "dimensions_of_bonding": 3, "is_polar": true, "nearest_neighbours_Å": {"Nb–Cl": 2.45, "Ac–Cl": 2.86, "K–Cl": 3.28}, "neighbours": {"K": "12 Cl at 3.28 to 3.63 Å [KCl₁₂ anticuboctahedron]", "Ac": "6 Cl (3 at 2.86 and 3 at 2.91 Å) [AcCl₆ octahedron]", "Nb1 and Nb2": "5 Cl at 2.45 to 2.66 Å and 4 Nb at 2.90 to 2.91 Å", "Cl1, Cl5 and Cl6": "2 Nb at 2.46 to 2.47 Å (72° apart) and 1 K at 3.52 to 3.63 Å", "Cl2": "1 Nb at 2.63 Å and 1 Ac at 2.86 Å", "Cl3": "2 Nb at 2.45 Å (73° apart)", "Cl4": "1 Nb at 2.66 Å, 1 Ac at 2.91 Å and 1 K at 3.28 Å"}, "lowest_mixture_of_other_formulas": [{"formula": "Nb3Cl7", "space_group": "Cmce", "share_of_atoms": 0.577, "formation_energy_eV_per_atom": -1.604, "structure_is_from": "the Materials Project"}, {"formula": "K2Nb3Cl9", "space_group": "C2/m", "share_of_atoms": 0.269, "formation_energy_eV_per_atom": -1.832, "structure_is_from": "the Materials Project"}, {"formula": "AcCl3", "space_group": "P6_3/m", "share_of_atoms": 0.154, "formation_energy_eV_per_atom": -2.962, "structure_is_from": "the Materials Project"}], "energy_above_that_mixture_meV_per_atom": 6}, "notes_on_the_results": {"notes": ["Through its 6 Cl, Ac shares corners with 6 Nb. Through its 5 Cl, each Nb shares corners with 1 Ac and 4 Nb (Nb–Cl–Nb 72 to 73°). That count leaves out K.", "The relaxed crystal is itself among the listed phases, one built by analogy with a form of KGdNb₆Cl₁₈.", "No lower state came from starting with parallel or opposed spins.", "The band gap is direct, at the zone-boundary point k = (0, 0, 1.5). Here k is in the reciprocal axes of the conventional cell."]}, "run_times": {"relaxation_and_ground_state": ["The learned potential PET-MAD, first guess at the structure, which DFT may not use (26 atoms): 14 s on 4 vCPUs (Intel Xeon).", "r²SCAN+rVV10 single point, 3 runs (26 atoms): from 30 s (4×4×4 k-mesh) to 2.0 min (16 k-points, spin-polarised, light settings) on 16 vCPUs, summing to 4.2 min.", "r²SCAN+rVV10 single point, 2 runs (26 atoms, 16 k-points): 71 s (light settings) and 2.7 min on 4 vCPUs (Intel Xeon).", "r²SCAN+rVV10 relaxation (26 atoms, 16 k-points, 6 steps): 3.2 min on 16 vCPUs (Intel Xeon).", "r²SCAN+rVV10 single point with band energies, 3 runs (26 atoms, 16 k-points): from 45 s (bands at 7 k-points) to 89 s (bands at 38 k-points) on 16 vCPUs (Intel Xeon), summing to 3.3 min.", "r²SCAN+rVV10+SOC single point with band energies (26 atoms, 16 k-points, bands at 11 k-points): 4.5 min on 16 vCPUs (Intel Xeon).", "Together these used 4.3 vCPU-hours."]}}